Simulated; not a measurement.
{"formula": "C16H13BrN2O4S", "space_group": "P-1", "property": "refractive index and optical absorption", "method": {"name": "r²SCAN+rVV10 by independent particles, moved to HSE06's gap, without excitons, local fields, phonons or spin–orbit coupling", "program": "dft", "known_error": "In our tests on three crystals of molecules or rare-gas atoms the refractive index was 6 to 9% too high, partly because their relaxed cells are denser than the measured ones."}, "notes": ["Local fields, which are strong in a molecule or a molecular ion, would lower the index most along its bonds, and can halve the birefringence, though they hardly changed a carbonate's.", "The onsets rest on HSE06's gap, which is too narrow in such crystals, and leave out excitons, which lower a real edge and so take back much of that error, or reverse it. In our two tests, that gap lay 0.3 and 0.4 eV above the measured edge of absorption.", "Coordinates of k are in the reciprocal axes of the conventional cell.", "The remaining notes are on the crystal's structure and ground state.", "In a crystal of molecules, the gap in r²SCAN+rVV10 was typically 35 to 45% narrower than by G₀W₀ in our tests."], "caution": "Some of these results are doubtful; see the notes after them.", "values": {"refractive_index_at_long_wavelengths": 1.89, "electronic_permittivity": 3.56, "refractive_index_at_589_nm": 2.0, "refractive_index_at_589_nm_by_polarisation": {"at 38° from a": 1.57, "at 47° from c": 2.08, "at 43° from c": 2.29}, "birefringence_at_long_wavelengths": 0.548, "birefringence_at_589_nm": 0.718, "abbe_number": 7.4, "onset_of_direct_absorption_at_1_per_μm_eV": 2.93, "onset_above_band_gap_eV": 0.06, "onset_of_direct_absorption_at_10_per_μm_eV": 2.99, "direct_absorption_at_589_nm_per_μm": 0, "efficiency_of_an_ideal_solar_cell_0.5_μm_thick_by_direct_absorption_percent": 4.7}, "structure": {"cell": {"a": 7.596, "b": 9.207, "c": 11.808, "alpha": 70.37, "beta": 79.91, "gamma": 78.73}, "sites": [["C", "2i", 0.0157, 0.4208, 0.229], ["C", "2i", 0.1024, 0.5969, 0.5647], ["C", "2i", 0.1024, 0.306, 0.1632], ["C", "2i", 0.1146, 0.559, 0.1988], ["C", "2i", 0.2064, 0.046, 0.9047], ["C", "2i", 0.2143, 0.0417, 0.7879], ["C", "2i", 0.2129, 0.0167, 0.5452], ["C", "2i", 0.2459, 0.4758, 0.6167], ["C", "2i", 0.2889, 0.4586, 0.7358], ["C", "2i", 0.2929, 0.9196, 0.9889], ["C", "2i", 0.3065, 0.912, 0.7548], ["C", "2i", 0.3117, 0.9085, 0.6315], ["C", "2i", 0.3488, 0.3884, 0.5474], ["C", "2i", 0.3875, 0.7898, 0.9591], ["C", "2i", 0.3926, 0.7866, 0.8418], ["C", "2i", 0.4109, 0.8138, 0.4806], ["H", "2i", 0.0212, 0.2127, 0.1854], ["H", "2i", 0.0507, 0.6379, 0.2501], ["H", "2i", 0.1138, 0.3652, 0.0657], ["H", "2i", 0.1187, 0.6214, 0.102], ["H", "2i", 0.1158, 0.1174, 0.5514], ["H", "2i", 0.134, 0.1459, 0.9304], ["H", "2i", 0.1462, 0.1401, 0.7222], ["H", "2i", 0.2374, 0.2564, 0.1888], ["H", "2i", 0.2533, 0.5191, 0.2206], ["H", "2i", 0.3154, 0.4038, 0.458], ["H", "2i", 0.456, 0.6942, 0.0264], ["H", "2i", 0.462, 0.6852, 0.8168], ["H", "2i", 0.4774, 0.7308, 0.3316], ["O", "2i", 0.0088, 0.3367, 0.3567], ["O", "2i", 0.081, 0.6491, 0.458], ["O", "2i", 0.165, 0.5284, 0.8051], ["O", "2i", 0.4306, 0.3894, 0.7756], ["N", "2i", 0.423, 0.7922, 0.5937], ["N", "2i", 0.4893, 0.28, 0.5852], ["S", "2i", 0.2618, 0.9749, 0.4121], ["Br", "2i", 0.2746, 0.9284, 0.1486]], "relaxed_in": "r²SCAN+rVV10", "starting_structure": "a measured one from the Crystallography Open Database"}, "ground_state": {"method": "r²SCAN+rVV10", "program": "dft", "energy_above_hull_meV_per_atom": 254, "magnetic_order": "none"}, "notes_on_the_results": {"notes": ["Every transition is moved up by 0.66 eV, which makes the least direct gap 2.93 eV, as in HSE06. The band gap in HSE06 is 2.88 eV, and without phonons nothing is absorbed between the two.", "The transition across r²SCAN+rVV10's least direct gap, at the zone-boundary point k = (0, 0.5, 0.5), is weak: its Kane energy 2|p|²/m is 0.92 eV, as a mean over polarisations. The first transition at that point whose mean Kane energy is 1 eV or more lies 0.91 eV higher. But absorption is strong just above that gap, so the transition across the least direct gap doesn't describe the edge.", "Some polarisation reaches 1 per μm at 2.93 eV, but from 3.49 to 3.65 eV none does, and only at 3.81 eV do they all. The first polarisation lies at 45° from b and the last at 39° from a, 89° apart. In between, the strongest absorption falls back to 0.00 per μm, at 3.57 eV.", "Up to 10 eV, the mean ε₂, smoothed by 0.1 eV, has peaks of 2.8 at 3.2 eV, 4.2 at 4.1 eV, 2.0 at 5.5 eV and 2.4 at 8.2 eV.", "Sunlight (AM1.5G) offers 2.6 mA/cm² above the band gap of 2.88 eV, of which a film 500 nm thick on a mirror, with no reflection at its front, absorbs 2.0 by direct transitions. With only the radiative loss of a perfect absorber with that gap, a film's efficiency would be 4.7%.", "A weaker band lies below the main absorption, and the onset at 1 per μm may be either's.", "The remaining notes are on the crystal's structure and ground state.", "Its volume ends 6% smaller than in the measured structure from which it began. The calculation leaves out thermal and zero-point expansion."]}, "run_times": {"this_property": ["HSE06 single point with band energies (74 atoms, 12 k-points, bands at 6 k-points): 74 s on 32 vCPUs (Intel Xeon).", "r²SCAN+rVV10 single point with independent-particle optics (74 atoms, 24 k-points, 305 bands, k·p interpolation between the k-points): 98 s on 16 vCPUs (Intel Xeon).", "r²SCAN+rVV10 single point with independent-particle optics (74 atoms, 24 k-points, 1 k-point for the optics, 96 empty bands): 86 s on 16 vCPUs (Intel Xeon).", "Together these used 89 vCPU-minutes."]}}